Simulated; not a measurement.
{"formula": "Cu2ZnSnSe3S", "space_group": "Cm", "property": "Seebeck coefficient against doping and temperature", "of": {"carriers": "holes"}, "method": {"name": "Boltzmann equation at a constant relaxation time, on r²SCAN's bands with spin–orbit coupling", "program": "The DFT code and BoltzTraP2 26.3.1", "known_error": "In our tests on six undoped semimetals at 300 K, it had the wrong sign in four, and missed the measured coefficients by 9 to 177 μV/K. In later tests with the DFT code on ScAs and WSi₂, whose bands overlap by over 1 eV, it had the right signs, and missed their small coefficients by up to 7 μV/K. In our tests on 18 doped crystals with gaps under 1 eV in r²SCAN, it missed 76 measured coefficients by 24 μV/K in the median, and nine in ten by under 100."}, "notes": ["BoltzTraP2 interpolated the bands from 454 k-points that symmetry leaves distinct, and misses further points near the edges by about 2 meV.", "The undoped values hang on the gap, and the coefficient above all on the assumption that electrons and holes have the same relaxation time.", "Each mass is that of one parabolic band with as many holes and the same conductivity or Seebeck coefficient. Those are of the holes alone, and count the undoped crystal's own among them.", "The values without an axis are for grains of all orientations side by side. In so low a symmetry the axes are the conductivity's principal ones, which are found anew at each doping and temperature.", "While one sign of carrier conducts, the coefficient depends on how the relaxation time changes with energy, and not on its length. The second set of values has scattering in proportion to the density of states, which in doped crystals missed measurements by more, nearly always falling short, and sometimes had the wrong sign.", "Doping only moves the Fermi level in the static crystal's bands, which is crude at 10²¹ per cm³. Phonon drag and polarons are left out, and whether the crystal can be so doped or so heated isn't calculated.", "The remaining notes are on the crystal's structure and ground state.", "r²SCAN puts Cu's and Ag's filled d levels too high, so such a compound's gap is typically 0.6 to 1.1 eV too narrow, and can close."], "caution": "Some of these results are doubtful; see the notes after them.", "values": {"net_doping_per_cm3": [1e+18, 1e+19, 1e+20, 1e+21], "seebeck_coefficient_microvolt_per_K": {"300 K": [-21, 237, 162, 64], "600 K": [-51, 60, 245, 117], "900 K": [-57, -19, 217, 157]}, "seebeck_coefficient_with_scattering_by_density_of_states_microvolt_per_K": {"300 K": [-85, -168, -10, 32], "600 K": [-39, -64, -139, 33], "900 K": [-24, -33, -90, -28]}, "seebeck_coefficient_by_axis_microvolt_per_K": {"best conducting": {"300 K": [24, 226, 135, 61], "600 K": [-26, 86, 226, 114], "900 K": [-40, -1, 217, 154]}, "second": {"300 K": [-82, 255, 176, 71], "600 K": [-78, 27, 251, 128], "900 K": [-86, -49, 218, 170]}, "third": {"300 K": [-36, 247, 200, 62], "600 K": [-55, 56, 269, 110], "900 K": [-43, -8, 216, 145]}}, "conductivity_over_relaxation_time_1e18_per_ohm_m_s": {"300 K": [0.31, 0.49, 3.7, 32], "600 K": [1.3, 1.1, 3.6, 31], "900 K": [3.0, 2.9, 4.0, 29]}, "conductivity_over_relaxation_time_by_axis_1e18_per_ohm_m_s": {"best conducting": {"300 K": [0.42, 0.84, 5.5, 36], "600 K": [1.5, 1.4, 4.7, 35], "900 K": [3.3, 3.2, 4.8, 33]}, "second": {"300 K": [0.26, 0.36, 3.1, 30], "600 K": [1.2, 1.0, 3.1, 30], "900 K": [3.1, 2.9, 3.7, 28]}, "third": {"300 K": [0.24, 0.26, 2.5, 30], "600 K": [1.1, 1.0, 2.9, 28], "900 K": [2.6, 2.5, 3.5, 25]}}, "undoped_seebeck_coefficient_microvolt_per_K": {"300 K": -75, "600 K": -62, "900 K": -60}, "undoped_seebeck_coefficient_with_scattering_by_density_of_states_microvolt_per_K": {"300 K": -62, "600 K": -35, "900 K": -23}, "undoped_seebeck_coefficient_by_axis_microvolt_per_K": {"best conducting": {"300 K": -42, "600 K": -38, "900 K": -44}, "second": {"300 K": -109, "600 K": -87, "900 K": -89}, "third": {"300 K": -88, "600 K": -65, "900 K": -47}}, "undoped_conductivity_over_relaxation_time_1e18_per_ohm_m_s": {"300 K": 0.37, "600 K": 1.3, "900 K": 3.1}, "undoped_conductivity_over_relaxation_time_by_axis_1e18_per_ohm_m_s": {"best conducting": {"300 K": 0.47, "600 K": 1.5, "900 K": 3.4}, "second": {"300 K": 0.33, "600 K": 1.3, "900 K": 3.1}, "third": {"300 K": 0.3, "600 K": 1.2, "900 K": 2.6}}, "undoped_carriers_of_each_sign_per_cm3": {"300 K": 8.6e+17, "600 K": 5.7e+18, "900 K": 2.1e+19}, "fermi_level_below_the_valence_band_top_eV": {"300 K": [-0.06, -0.01, 0.07, 0.22], "600 K": [-0.14, -0.1, 0.02, 0.2], "900 K": [-0.18, -0.16, -0.05, 0.17]}, "conductivity_mass_in_electron_masses": {"300 K": [0.64, 0.66, 0.76, 0.88], "600 K": [0.79, 0.79, 0.82, 0.91], "900 K": [0.89, 0.89, 0.9, 0.99]}, "seebeck_mass_in_electron_masses": {"300 K": [1.0, 1.1, 1.5, 2.2], "600 K": [1.7, 1.7, 1.8, 2.2], "900 K": [2.0, 2.0, 2.0, 2.2]}, "highest_power_factor_over_relaxation_time_1e10_W_per_m_K2_s": {"300 K": 14, "600 K": 43, "900 K": 70}, "doping_at_that_power_factor_per_cm3": {"300 K": 7e+20, "600 K": 1e+21, "900 K": 1e+21}, "seebeck_coefficient_at_that_power_factor_microvolt_per_K": {"300 K": 76, "600 K": 117, "900 K": 157}, "with_a_coefficient_of_at_least_100_microvolt_per_K": {"highest_power_factor_over_relaxation_time_1e10_W_per_m_K2_s": {"300 K": 13}, "doping_at_that_power_factor_per_cm3": {"300 K": 4e+20}, "seebeck_coefficient_at_that_power_factor_microvolt_per_K": {"300 K": 101}}, "gap_of_these_bands_eV": 0.03}, "structure": {"cell": {"a": 7.919, "b": 7.966, "c": 6.894, "beta": 125.12}, "sites": [["Cu", "4b", 0, 0.2357, 0], ["Zn", "2a", -0.0032, 0, 0.4789], ["Sn", "2a", 0.4885, 0, 0.4852], ["Se", "2a", 0.615, 0, 0.2141], ["Se", "4b", 0.1282, 0.24, 0.7553], ["S", "2a", 0.1062, 0, 0.2249]], "relaxed_in": "r²SCAN", "starting_structure": "a calculated one from the Materials Project"}, "ground_state": {"method": "r²SCAN", "program": "dft", "energy_above_hull_meV_per_atom": 20, "magnetic_order": "none"}, "notes_on_the_results": {"notes": ["The undoped crystal's own electrons and holes change the coefficient by 10 μV/K or more up to 10¹⁹ per cm³ at 300 K, up to 10²⁰ at 600 K and up to 10²⁰ at 900 K, and the second set's often at heavier doping and lower temperature too. Those values, of which some even have their sign reversed, hang on the gap, and on giving electrons and holes the same relaxation time. r²SCAN usually makes a gap too narrow. HSE06 gives these bands a gap of 0.68 eV.", "The bands have a gap of 0.03 eV, against a gap or overlap of under 0.05 eV without spin–orbit coupling. A narrow gap or an overlap can change much with the method, and these results with it.", "Within 0.3 eV of their top, the valence bands have maxima at Γ (one valley) and at Γ (one valley, 0.06 eV lower).", "If the real crystal has a gap, even HSE06 may leave it too narrow or closed, since the structure was relaxed without one, which can move the bonds that set it.", "The highest power factor is sought among the dopings of 10¹⁷ to 10²¹ per cm³ that give the coefficient the carriers' own sign, and leave the Fermi level within 0.5 eV of the gap. At 600 and 900 K it is still rising at one of those limits. At 300 K its coefficient is under 100 μV/K in size, so the carriers' own conduction of heat would leave a poor thermoelectric."]}, "run_times": {"this_property": ["r²SCAN+SOC single point with band energies, 4 runs (8 atoms, 288 k-points): from 54 s (bands at 194 k-points) to 69 s (bands at 207 k-points) on 16 vCPUs (AMD EPYC), summing to 4.2 min.", "BoltzTraP2, band interpolation and Boltzmann transport (8 atoms, 12 bands, 454 irreducible k-points): 23 s on 4 vCPUs (Intel Xeon).", "BoltzTraP2, band interpolation and search for valleys (8 atoms, 12 bands, 454 irreducible k-points): 20 s on 4 vCPUs (Intel Xeon).", "Together these used 70 vCPU-minutes."]}}